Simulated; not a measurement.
{"formula": "W2Zn9Ga3", "space_group": "P-3m1", "property": "optical response and colour of a metal", "method": {"name": "r²SCAN", "program": "dft", "known_error": "In our tests on 21 metals, its reflectance near 633 nm missed the measured one by 4 percentage points in the median, but by 19 to 28 in copper, TiN and AuAl₂, and in an earlier test by 38 in VN."}, "notes": ["The spectrum is that of independent particles, without local fields or spin–orbit coupling. The free electrons' damping isn't calculated, but taken as 0.1 eV. The transitions between bands are smeared by 0.1 eV, and their lifetimes, which would smooth peaks and dips, are left out.", "A reflectance is a flat surface's at normal incidence, and the colour is that of its mirror reflection in daylight. They and ε are means over polarisations. The film is free-standing and has that mean ε, and the sunlight is AM1.5G. The sphere is far smaller than the wavelength, and a value for a range is a mean over photon energy.", "The lowest plasmon is taken as the first energy at which ε₁ rises through zero with an ε₂ under 2, or under 5 if that zero is sharp. The strongest peak of energy loss can lie far higher. Over 8 eV ε₁ often grazes zero, so the plasmon can be many eV wide, and another zero could have counted. Its energy hasn't been tested against measurement."], "values": {"unscreened_plasma_energy_of_free_electrons_eV": 4.37, "least_unscreened_plasma_energy_over_polarisations_eV": 4.25, "polarisation_of_plasmon_and_onset": "none, as they are those of the mean ε", "lowest_plasmon_eV": 14.52, "interband_onset_eV": null, "reflectance_percent": {"450 nm": 46, "550 nm": 41, "633 nm": 39, "650 nm": 39}, "permittivity_at_633_nm": {"ε1": 9.4, "ε2": 11}, "interband_ε2": {"0.5 eV": 33, "0.75 eV": 13, "1 eV": 7.9, "1.25 eV": 6.5, "1.5 eV": 11, "2 eV": 11, "3 eV": 20, "5 eV": 15}, "colour_CIELAB": {"L*": 70, "a*": 1, "b*": -6, "C*": 6}, "sunlight_absorbed_by_an_opaque_piece_percent": 53, "daylight_through_a_10_nm_film_percent": 32, "width_of_hyperbolic_range_eV": 0.0, "absorption_of_a_small_sphere_in_water_um2_per_um3": {"400 to 700 nm": 8.7, "700 to 1350 nm": 8.8}, "mean_interband_ε2_from_800_to_2500_nm": 12}, "structure": {"cell": {"a": 5.42, "c": 8.684}, "sites": [["W", "2d", "1/3", "2/3", 0.26], ["Zn", "3e", 0.5, 0, 0], ["Zn", "6i", 0.1595, 0.8405, 0.7589], ["Ga", "3f", 0.5, 0, 0.5]], "relaxed_in": "r²SCAN", "starting_structure": "a guess, made by putting other elements into another crystal's structure, and relaxing or resizing it with learned potentials"}, "ground_state": {"method": "r²SCAN", "program": "dft", "energy_above_hull_meV_per_atom": 0, "magnetic_order": "none"}, "notes_on_the_results": {"notes": ["The free electrons' plasma energy is 4.37 eV (4.2 across c and 4.6 along c). The mean ε₁ first rises through zero at 1.18 eV, but with an ε₂ of 7.9 that is too damped to count as a plasmon. The lowest zero that is sharp, or has little loss, is the plasmon at 14.52 eV.", "Up to 8 eV, the mean ε₂ of the transitions between bands has local peaks of 21 at 3.2 eV and 20 at 4.5 eV. It is already over 1 at 0.3 eV, the lowest energy that is looked at, so no onset is given. A clear window, in which it stays under 1 just above the plasmon, is looked for only where the plasmon lies under 5 eV.", "At 633 nm, depending on the polarisation, it reflects 37% across c and 42% along c, a contrast of 5 points.", "Between 0.5 and 5 eV, a small sphere of it in water absorbs with its most prominent peak at 1.09 eV, where its cross-section for each volume is 12 μm² per μm³ and ε is 0.26 + 6.0i for the polarisation that absorbs most. By 5 eV that cross-section has risen further, to 35. The sphere's plasmon needs ε₁ near −3.5 and a small ε₂.", "From 3.72 eV to 3.91 eV, ε₁ is negative for one polarisation and positive for another, and that is the widest of several such stretches. But to count as hyperbolic it has to be larger in size than ε₂ in both, and no such range is 0.05 eV wide. Within that stretch it comes nearest at 3.80 eV, where ε is −0.90 + 18i across c and 4.0 + 16i along c."]}, "run_times": {"this_property": ["r²SCAN single point with independent-particle optics (14 atoms, 320 k-points, 168 bands, k·p interpolation between the k-points): 2.0 min on 4 vCPUs (AMD EPYC)."]}}